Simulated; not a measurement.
{"material": "amorphous B₀.₈Dy₀.₂O₁.₅ on 4H-SiC", "family": "amorphous insulators on GaN and silicon carbide", "design": {"channel": "4H-SiC", "host": "B", "guest": "Dy", "share": 0.2, "nitrogen": 0}, "what": "one periodic stack of amorphous B₀.₈Dy₀.₂O₁.₅ and 4H-SiC(0001), with two interfaces", "formula": "Dy9B37C120H24O81Si120", "method": "Quenched from the melt with the learned potential PET-MAD, and partly relaxed in r²SCAN (our DFT code) with the channel's inner planes held. The barriers use this stack's line-up, HSE06 edges for the channel, and dielectric-dependent PBE0 edges for the vibrating glass. The channel is two mirrored halves, whose backs are capped with hydrogen and face each other across a gap.", "check_against_measurements": {"summary": "Barriers for holes were compared with 18 photoemission values from three groups, mostly of simple oxides on GaN. A change of insulator within one group's values was 0.63 eV off, against 1.03 eV for predicting no change, but among the metal oxides alone it was hardly better than predicting no change. Barriers for electrons failed the same check (1.6 eV off, no better than no change), and oxynitrides, the interface's own dipole and the other properties are unchecked.", "properties": {"barrier for holes": {"bar": "missed, with an error in a change of 0.63 eV, where 0.5 was allowed and predicting no change gives 1.03", "least_change_taken_as_resolved": "0.65 eV"}}, "failed": {"barrier for electrons": "an error in a change of 1.63 eV, against a bar of 0.50 and 1.60 for predicting no change"}}, "known_limit": "Against 12 measured cases on GaN and SiC, ten of this method's conduction edges were within about 0.8 eV, as often high as low. MgO's was about 3 eV too low, and that of an oxide of Al and Ti 1.5 eV too high. So a change in the barrier for electrons between insulators was no better than predicting none. Where our DFT code holds a lanthanide's 4f shell in the core, it uses pslibrary's PAW files with an added f projector. That projector was set by agreement with VASP, so a repeat in VASP isn't wholly independent.", "caveats": ["The learned potential treated Dy as Y. DFT has Dy with its 4f shell in the core, so the edges leave out any 4f levels.", "By our own rule, a cell is partly crystallised if its cations' strongest Bragg peak is over half a perfect crystal's. Glassy ones have 0.15 to 0.4 of it, and some lie between.", "The hybrid's gaps of these glasses can miss those of real films by about 2 eV either way. Silica's is 9.9 eV against a measured 8.9 (Afanas'ev and Stesmans, 2000), and MgO's barriers on GaN are 2.3 eV for holes and 0.1 for electrons, against a measured 1.2 and 2.8 (Supardan and colleagues, 2019)."], "quench_ps": 13.8, "partly_crystallised": false, "strongest_bragg_peak_of_the_cations": 0.216, "barriers_ev": {"electrons": 2.319, "holes": 3.06}, "r2scan_gap_at_one_k_point_ev": 2.58, "largest_force_left_ev_angstrom": 0.096, "structure_from_learned_potential": {"lattice_angstrom": [[9.228, 5.328, 0.0], [-9.228, 5.328, 0.0], [0.0, 0.0, 47.913]], "sites_fractional": [["Si", 0.998, 0.4969, 0.575], ["Si", 0.161, 0.8327, 0.5718], ["Si", 0.0013, 0.9963, 0.5715], ["Si", 0.1611, 0.3303, 0.574], ["Si", 0.3316, 0.6707, 0.5717], ["Si", 0.3378, 0.1699, 0.5708], ["Si", 0.5007, 0.5043, 0.5704], ["Si", 0.6635, 0.8253, 0.5717], ["Si", 0.4977, 0.9934, 0.5719], ["Si", 0.6625, 0.3317, 0.5707], ["Si", 0.8302, 0.6615, 0.5717], ["Si", 0.831, 0.1672, 0.5727], ["C", 0.1625, 0.6663, 0.5599], ["C", 0.3317, 0.9983, 0.5594], ["C", 0.1677, 0.1661, 0.5595], ["C", 0.3298, 0.5005, 0.5601], ["C", 0.5005, 0.8313, 0.5581], ["C", 0.4993, 0.3362, 0.5577], ["C", 0.6674, 0.6654, 0.5573], ["C", 0.8323, 0.9973, 0.5605], ["C", 0.6614, 0.1634, 0.5592], ["C", 0.8323, 0.4955, 0.5594], ["C", 0.9968, 0.8297, 0.5581], ["C", 0.9982, 0.3332, 0.5592], ["Si", 0.1652, 0.6661, 0.5199], ["Si", 0.3328, 0.9994, 0.5195], ["Si", 0.1667, 0.1669, 0.5197], ["Si", 0.3321, 0.5001, 0.52], ["Si", 0.5003, 0.8329, 0.5191], ["Si", 0.5, 0.3342, 0.5188], ["Si", 0.667, 0.6667, 0.5188], ["Si", 0.8332, 0.9995, 0.52], ["Si", 0.6659, 0.1661, 0.5196], ["Si", 0.8336, 0.4989, 0.5198], ["Si", 0.9993, 0.8325, 0.5191], ["Si", 0.9998, 0.3339, 0.5201], ["C", 0.1667, 0.5, 0.5064], ["C", 0.3333, 0.8333, 0.5064], ["C", 0.1667, 1.0, 0.5064], ["C", 0.3333, 0.3333, 0.5064], ["C", 0.5, 0.6667, 0.5064], ["C", 0.5, 0.1667, 0.5064], ["C", 0.6667, 0.5, 0.5064], ["C", 0.8333, 0.8333, 0.5064], ["C", 0.6667, 1.0, 0.5064], ["C", 0.8333, 0.3333, 0.5064], ["C", 0.0, 0.6667, 0.5064], ["C", 0.0, 0.1667, 0.5064], ["Si", 0.1667, 0.5, 0.4669], ["Si", 0.3333, 0.8333, 0.4669], ["Si", 0.1667, 1.0, 0.4669], ["Si", 0.3333, 0.3333, 0.4669], ["Si", 0.5, 0.6667, 0.4669], ["Si", 0.5, 0.1667, 0.4669], ["Si", 0.6667, 0.5, 0.4669], ["Si", 0.8333, 0.8333, 0.4669], ["Si", 0.6667, 1.0, 0.4669], ["Si", 0.8333, 0.3333, 0.4669], ["Si", 0.0, 0.6667, 0.4669], ["Si", 0.0, 0.1667, 0.4669], ["C", 0.1667, 0.6667, 0.4537], ["C", 0.3333, 0.0, 0.4537], ["C", 0.1667, 0.1667, 0.4537], ["C", 0.3333, 0.5, 0.4537], ["C", 0.5, 0.8333, 0.4537], ["C", 0.5, 0.3333, 0.4537], ["C", 0.6667, 0.6667, 0.4537], ["C", 0.8333, 0.0, 0.4537], ["C", 0.6667, 0.1667, 0.4537], ["C", 0.8333, 0.5, 0.4537], ["C", 0.0, 0.8333, 0.4537], ["C", 0.0, 0.3333, 0.4537], ["Si", 0.1667, 0.6667, 0.4143], ["Si", 0.3333, 0.0, 0.4143], ["Si", 0.1667, 0.1667, 0.4143], ["Si", 0.3333, 0.5, 0.4143], ["Si", 0.5, 0.8333, 0.4143], ["Si", 0.5, 0.3333, 0.4143], ["Si", 0.6667, 0.6667, 0.4143], ["Si", 0.8333, 0.0, 0.4143], ["Si", 0.6667, 0.1667, 0.4143], ["Si", 0.8333, 0.5, 0.4143], ["Si", 0.0, 0.8333, 0.4143], ["Si", 0.0, 0.3333, 0.4143], ["C", 1.0, 0.5, 0.4013], ["C", 0.1667, 0.8333, 0.4013], ["C", 0.0, 0.0, 0.4013], ["C", 0.1667, 0.3333, 0.4013], ["C", 0.3333, 0.6667, 0.4013], ["C", 0.3333, 0.1667, 0.4013], ["C", 0.5, 0.5, 0.4013], ["C", 0.6667, 0.8333, 0.4013], ["C", 0.5, 1.0, 0.4013], ["C", 0.6667, 0.3333, 0.4013], ["C", 0.8333, 0.6667, 0.4013], ["C", 0.8333, 0.1667, 0.4013], ["Si", 1.0, 0.5, 0.3618], ["Si", 0.1667, 0.8333, 0.3618], ["Si", 0.0, 0.0, 0.3618], ["Si", 0.1667, 0.3333, 0.3618], ["Si", 0.3333, 0.6667, 0.3618], ["Si", 0.3333, 0.1667, 0.3618], ["Si", 0.5, 0.5, 0.3618], ["Si", 0.6667, 0.8333, 0.3618], ["Si", 0.5, 1.0, 0.3618], ["Si", 0.6667, 0.3333, 0.3618], ["Si", 0.8333, 0.6667, 0.3618], ["Si", 0.8333, 0.1667, 0.3618], ["C", 0.1667, 0.6667, 0.3486], ["C", 0.3333, 0.0, 0.3486], ["C", 0.1667, 0.1667, 0.3486], ["C", 0.3333, 0.5, 0.3486], ["C", 0.5, 0.8333, 0.3486], ["C", 0.5, 0.3333, 0.3486], ["C", 0.6667, 0.6667, 0.3486], ["C", 0.8333, 0.0, 0.3486], ["C", 0.6667, 0.1667, 0.3486], ["C", 0.8333, 0.5, 0.3486], ["C", 0.0, 0.8333, 0.3486], ["C", 0.0, 0.3333, 0.3486], ["H", 0.1667, 0.6667, 0.3263], ["H", 0.3333, 0.0, 0.3263], ["H", 0.1667, 0.1667, 0.3263], ["H", 0.3333, 0.5, 0.3263], ["H", 0.5, 0.8333, 0.3263], ["H", 0.5, 0.3333, 0.3263], ["H", 0.6667, 0.6667, 0.3263], ["H", 0.8333, 0.0, 0.3263], ["H", 0.6667, 0.1667, 0.3263], ["H", 0.8333, 0.5, 0.3263], ["H", 0.0, 0.8333, 0.3263], ["H", 0.0, 0.3333, 0.3263], ["Si", 0.0029, 0.5007, 0.001], ["Si", 0.169, 0.8331, 0.002], ["Si", 0.9998, 0.0001, 0.0003], ["Si", 0.1654, 0.3377, 0.9995], ["Si", 0.3303, 0.6723, 0.9997], ["Si", 0.3313, 0.1632, 0.9971], ["Si", 0.5056, 0.4991, 0.9984], ["Si", 0.6604, 0.837, 0.9991], ["Si", 0.5008, 0.0008, 0.0016], ["Si", 0.6642, 0.3379, 0.9998], ["Si", 0.8384, 0.6778, 0.9997], ["Si", 0.8317, 0.1704, 0.9993], ["C", 0.1654, 0.666, 0.0147], ["C", 0.3345, 0.0015, 0.0134], ["C", 0.1667, 0.1697, 0.0115], ["C", 0.3369, 0.5042, 0.0107], ["C", 0.4975, 0.8335, 0.0142], ["C", 0.4963, 0.3316, 0.013], ["C", 0.6673, 0.6713, 0.0118], ["C", 0.8312, 0.0019, 0.012], ["C", 0.6671, 0.1715, 0.0128], ["C", 0.835, 0.5056, 0.0118], ["C", 0.0037, 0.8372, 0.0141], ["C", 0.9984, 0.3328, 0.0138], ["Si", 0.1665, 0.6664, 0.0533], ["Si", 0.3337, 0.0009, 0.0526], ["Si", 0.1671, 0.1674, 0.0518], ["Si", 0.3345, 0.5009, 0.0516], ["Si", 0.4994, 0.8328, 0.053], ["Si", 0.4987, 0.3325, 0.0522], ["Si", 0.6665, 0.6675, 0.0519], ["Si", 0.8328, 0.0004, 0.0521], ["Si", 0.6669, 0.1679, 0.0525], ["Si", 0.8337, 0.5013, 0.0521], ["Si", 0.0005, 0.8338, 0.053], ["Si", 0.9994, 0.3326, 0.0528], ["C", 0.1667, 0.5, 0.0656], ["C", 0.3333, 0.8333, 0.0656], ["C", 0.1667, 1.0, 0.0656], ["C", 0.3333, 0.3333, 0.0656], ["C", 0.5, 0.6667, 0.0656], ["C", 0.5, 0.1667, 0.0656], ["C", 0.6667, 0.5, 0.0656], ["C", 0.8333, 0.8333, 0.0656], ["C", 0.6667, 1.0, 0.0656], ["C", 0.8333, 0.3333, 0.0656], ["C", 0.0, 0.6667, 0.0656], ["C", 0.0, 0.1667, 0.0656], ["Si", 0.1667, 0.5, 0.1051], ["Si", 0.3333, 0.8333, 0.1051], ["Si", 0.1667, 1.0, 0.1051], ["Si", 0.3333, 0.3333, 0.1051], ["Si", 0.5, 0.6667, 0.1051], ["Si", 0.5, 0.1667, 0.1051], ["Si", 0.6667, 0.5, 0.1051], ["Si", 0.8333, 0.8333, 0.1051], ["Si", 0.6667, 1.0, 0.1051], ["Si", 0.8333, 0.3333, 0.1051], ["Si", 0.0, 0.6667, 0.1051], ["Si", 0.0, 0.1667, 0.1051], ["C", 0.1667, 0.6667, 0.1183], ["C", 0.3333, 0.0, 0.1183], ["C", 0.1667, 0.1667, 0.1183], ["C", 0.3333, 0.5, 0.1183], ["C", 0.5, 0.8333, 0.1183], ["C", 0.5, 0.3333, 0.1183], ["C", 0.6667, 0.6667, 0.1183], ["C", 0.8333, 0.0, 0.1183], ["C", 0.6667, 0.1667, 0.1183], ["C", 0.8333, 0.5, 0.1183], ["C", 0.0, 0.8333, 0.1183], ["C", 0.0, 0.3333, 0.1183], ["Si", 0.1667, 0.6667, 0.1577], ["Si", 0.3333, 0.0, 0.1577], ["Si", 0.1667, 0.1667, 0.1577], ["Si", 0.3333, 0.5, 0.1577], ["Si", 0.5, 0.8333, 0.1577], ["Si", 0.5, 0.3333, 0.1577], ["Si", 0.6667, 0.6667, 0.1577], ["Si", 0.8333, 0.0, 0.1577], ["Si", 0.6667, 0.1667, 0.1577], ["Si", 0.8333, 0.5, 0.1577], ["Si", 0.0, 0.8333, 0.1577], ["Si", 0.0, 0.3333, 0.1577], ["C", 1.0, 0.5, 0.1707], ["C", 0.1667, 0.8333, 0.1707], ["C", 0.0, 0.0, 0.1707], ["C", 0.1667, 0.3333, 0.1707], ["C", 0.3333, 0.6667, 0.1707], ["C", 0.3333, 0.1667, 0.1707], ["C", 0.5, 0.5, 0.1707], ["C", 0.6667, 0.8333, 0.1707], ["C", 0.5, 1.0, 0.1707], ["C", 0.6667, 0.3333, 0.1707], ["C", 0.8333, 0.6667, 0.1707], ["C", 0.8333, 0.1667, 0.1707], ["Si", 1.0, 0.5, 0.2102], ["Si", 0.1667, 0.8333, 0.2102], ["Si", 0.0, 0.0, 0.2102], ["Si", 0.1667, 0.3333, 0.2102], ["Si", 0.3333, 0.6667, 0.2102], ["Si", 0.3333, 0.1667, 0.2102], ["Si", 0.5, 0.5, 0.2102], ["Si", 0.6667, 0.8333, 0.2102], ["Si", 0.5, 1.0, 0.2102], ["Si", 0.6667, 0.3333, 0.2102], ["Si", 0.8333, 0.6667, 0.2102], ["Si", 0.8333, 0.1667, 0.2102], ["C", 0.1667, 0.6667, 0.2234], ["C", 0.3333, 0.0, 0.2234], ["C", 0.1667, 0.1667, 0.2234], ["C", 0.3333, 0.5, 0.2234], ["C", 0.5, 0.8333, 0.2234], ["C", 0.5, 0.3333, 0.2234], ["C", 0.6667, 0.6667, 0.2234], ["C", 0.8333, 0.0, 0.2234], ["C", 0.6667, 0.1667, 0.2234], ["C", 0.8333, 0.5, 0.2234], ["C", 0.0, 0.8333, 0.2234], ["C", 0.0, 0.3333, 0.2234], ["H", 0.1667, 0.6667, 0.2457], ["H", 0.3333, 0.0, 0.2457], ["H", 0.1667, 0.1667, 0.2457], ["H", 0.3333, 0.5, 0.2457], ["H", 0.5, 0.8333, 0.2457], ["H", 0.5, 0.3333, 0.2457], ["H", 0.6667, 0.6667, 0.2457], ["H", 0.8333, 0.0, 0.2457], ["H", 0.6667, 0.1667, 0.2457], ["H", 0.8333, 0.5, 0.2457], ["H", 0.0, 0.8333, 0.2457], ["H", 0.0, 0.3333, 0.2457], ["O", 0.0007, 0.5014, 0.6093], ["O", 0.2206, 0.8889, 0.7322], ["O", 0.6936, 0.5088, 0.8653], ["O", 0.7922, 0.0391, 0.6579], ["O", 0.2683, 0.1623, 0.8934], ["B", 0.1624, 0.1145, 0.6568], ["O", 0.7081, 0.3775, 0.6887], ["O", 0.4858, 0.9669, 0.6061], ["O", 0.1836, 0.4847, 0.6586], ["O", 0.732, 0.2092, 0.9207], ["O", 0.2947, 0.2568, 0.8479], ["B", 0.7138, 0.4364, 0.8447], ["O", 0.37, 0.1853, 0.6053], ["O", 0.3739, 0.6358, 0.8646], ["B", 0.5926, 0.0909, 0.9189], ["O", 0.1954, 0.6857, 0.7579], ["B", 0.421, 0.8358, 0.6204], ["B", 0.6391, 0.0093, 0.8215], ["B", 0.1969, 0.4488, 0.7986], ["O", 0.2675, 0.8018, 0.9256], ["B", 0.6045, 0.655, 0.6185], ["O", 0.766, 0.0749, 0.7159], ["O", 0.9044, 0.2157, 0.8694], ["O", 0.144, 0.4218, 0.8733], ["O", 0.8804, 0.3276, 0.7102], ["O", 0.6623, 0.3564, 0.9659], ["O", 0.0816, 0.4746, 0.7893], ["O", 0.1515, 0.8487, 0.6073], ["B", 0.2591, 0.8371, 0.7552], ["B", 0.5977, 0.2596, 0.7027], ["O", 0.0404, 0.1252, 0.6598], ["O", 0.2872, 0.2074, 0.7991], ["Dy", 0.9761, 0.286, 0.6367], ["B", 0.4799, 0.616, 0.876], ["O", 0.7708, 0.5133, 0.7571], ["Dy", 0.6024, 0.8105, 0.6719], ["B", 0.3017, 0.5266, 0.6718], ["O", 0.0599, 0.1123, 0.8668], ["O", 0.9478, 0.7096, 0.6603], ["B", 0.4191, 0.2426, 0.669], ["O", 0.9134, 0.4358, 0.6633], ["O", 0.519, 0.5233, 0.6046], ["O", 0.147, 0.3192, 0.6072], ["B", 0.6853, 0.8667, 0.858], ["Dy", 0.3972, 0.151, 0.7699], ["O", 0.8532, 0.7118, 0.9657], ["O", 0.4582, 0.2138, 0.6938], ["O", 0.8133, 0.4795, 0.8246], ["O", 0.1761, 0.8215, 0.9678], ["Dy", 0.8358, 0.3983, 0.7869], ["B", 0.637, 0.4474, 0.7516], ["B", 0.2537, 0.7656, 0.952], ["B", 0.7348, 0.0799, 0.7719], ["B", 0.9603, 0.8174, 0.6773], ["O", 0.9348, 0.4478, 0.8757], ["B", 0.2285, 0.5701, 0.8688], ["O", 0.8205, 0.1731, 0.965], ["O", 0.8154, 0.963, 0.8695], ["O", 0.6348, 0.3269, 0.6056], ["B", 0.2581, 0.268, 0.8205], ["O", 0.2859, 0.2279, 0.6661], ["O", 0.3364, 0.7039, 0.6057], ["B", 0.0578, 0.3951, 0.9542], ["O", 0.3148, 0.6929, 0.966], ["O", 0.5904, 0.2401, 0.7967], ["O", 0.4208, 0.5783, 0.6835], ["B", 0.2043, 0.5934, 0.775], ["O", 0.6404, 0.8524, 0.9649], ["O", 0.4152, 0.8216, 0.6482], ["O", 0.5993, 0.2849, 0.8458], ["O", 0.0239, 0.986, 0.6056], ["B", 0.6189, 0.4416, 0.9513], ["B", 0.9296, 0.1026, 0.8685], ["B", 0.0226, 0.6005, 0.8747], ["O", 0.4835, 0.1114, 0.9108], ["O", 0.0214, 0.4891, 0.9671], ["B", 0.9372, 0.8454, 0.952], ["O", 0.1852, 0.3468, 0.8157], ["Dy", 0.5094, 0.3261, 0.8895], ["O", 0.5153, 0.2912, 0.6466], ["O", 0.1847, 0.7469, 0.6906], ["O", 0.5488, 0.0567, 0.8303], ["B", 0.5798, 0.9282, 0.9524], ["O", 0.5358, 0.4927, 0.9648], ["O", 0.323, 0.1428, 0.9639], ["O", 0.6363, 0.6482, 0.6454], ["O", 0.3426, 0.9305, 0.7745], ["O", 0.8228, 0.1718, 0.6056], ["O", 0.6194, 0.8216, 0.7155], ["Dy", 0.7867, 0.6766, 0.8979], ["O", 0.9732, 0.688, 0.8812], ["B", 0.1081, 0.9418, 0.6188], ["O", 0.8694, 0.8768, 0.6727], ["B", 0.9957, 0.3625, 0.8737], ["O", 0.6703, 0.9512, 0.7587], ["B", 0.84, 0.2351, 0.9385], ["O", 0.5043, 0.3666, 0.7466], ["O", 0.5884, 0.9585, 0.9248], ["B", 0.6836, 0.9449, 0.7295], ["Dy", 0.2432, 0.995, 0.9272], ["O", 0.6248, 0.7345, 0.8715], ["O", 0.1618, 0.9961, 0.6448], ["O", 0.4677, 0.5067, 0.8909], ["O", 0.0542, 0.873, 0.699], ["B", 0.1535, 0.8287, 0.7067], ["B", 0.8446, 0.3835, 0.6884], ["O", 0.3105, 0.5632, 0.7841], ["B", 0.8966, 0.0114, 0.6639], ["O", 0.7401, 0.0902, 0.8006], ["B", 0.4993, 0.2626, 0.6183], ["O", 0.1485, 0.3525, 0.9655], ["O", 0.1654, 0.6533, 0.8665], ["Dy", 0.7585, 0.522, 0.642], ["O", 0.6233, 0.1898, 0.7231], ["O", 0.6565, 0.4719, 0.9242], ["O", 0.6418, 0.7879, 0.6057], ["O", 0.9929, 0.9757, 0.9664], ["O", 0.9689, 0.8512, 0.925], ["O", 0.7982, 0.2118, 0.7574], ["B", 0.5766, 0.1937, 0.8237], ["O", 0.8235, 0.6522, 0.605], ["B", 0.7713, 0.202, 0.7259], ["B", 0.2056, 0.1807, 0.8704], ["Dy", 0.1405, 0.67, 0.6491], ["O", 0.9806, 0.3295, 0.9304], ["O", 0.5113, 0.9888, 0.9677], ["O", 0.6329, 0.8923, 0.8341]]}, "structure_after_r2scan": {"lattice_angstrom": [[9.228, 5.328, 0.0], [-9.228, 5.328, 0.0], [0.0, 0.0, 47.913]], "sites_fractional": [["Si", 0.9983, 0.4973, 0.5746], ["Si", 0.1627, 0.8324, 0.5715], ["Si", 0.0034, 0.9962, 0.5718], ["Si", 0.1616, 0.3294, 0.574], ["Si", 0.332, 0.67, 0.5716], ["Si", 0.3393, 0.1702, 0.5711], ["Si", 0.5014, 0.5033, 0.5705], ["Si", 0.664, 0.8244, 0.5719], ["Si", 0.4991, 0.9933, 0.5718], ["Si", 0.6635, 0.3311, 0.5704], ["Si", 0.8311, 0.6626, 0.5711], ["Si", 0.8314, 0.1663, 0.573], ["C", 0.1634, 0.6658, 0.5597], ["C", 0.3332, 0.9987, 0.5596], ["C", 0.169, 0.166, 0.5597], ["C", 0.3304, 0.4998, 0.5603], ["C", 0.5012, 0.8308, 0.5582], ["C", 0.5002, 0.3357, 0.5578], ["C", 0.6673, 0.6651, 0.5571], ["C", 0.8334, 0.9967, 0.561], ["C", 0.6627, 0.1631, 0.5592], ["C", 0.8326, 0.4958, 0.5592], ["C", 0.9983, 0.8301, 0.558], ["C", 0.9985, 0.3326, 0.5594], ["Si", 0.1654, 0.666, 0.5198], ["Si", 0.3332, 0.9996, 0.5196], ["Si", 0.1671, 0.1668, 0.5198], ["Si", 0.3322, 0.5, 0.52], ["Si", 0.5005, 0.8328, 0.5192], ["Si", 0.5, 0.334, 0.5188], ["Si", 0.6669, 0.6666, 0.5187], ["Si", 0.8335, 0.9992, 0.5202], ["Si", 0.666, 0.166, 0.5196], ["Si", 0.8335, 0.4988, 0.5196], ["Si", 0.9996, 0.8326, 0.5191], ["Si", 0.9998, 0.3337, 0.5201], ["C", 0.1667, 0.5, 0.5064], ["C", 0.3333, 0.8333, 0.5064], ["C", 0.1667, 1.0, 0.5064], ["C", 0.3333, 0.3333, 0.5064], ["C", 0.5, 0.6667, 0.5064], ["C", 0.5, 0.1667, 0.5064], ["C", 0.6667, 0.5, 0.5064], ["C", 0.8333, 0.8333, 0.5064], ["C", 0.6667, 1.0, 0.5064], ["C", 0.8333, 0.3333, 0.5064], ["C", 0.0, 0.6667, 0.5064], ["C", 0.0, 0.1667, 0.5064], ["Si", 0.1667, 0.5, 0.4669], ["Si", 0.3333, 0.8333, 0.4669], ["Si", 0.1667, 1.0, 0.4669], ["Si", 0.3333, 0.3333, 0.4669], ["Si", 0.5, 0.6667, 0.4669], ["Si", 0.5, 0.1667, 0.4669], ["Si", 0.6667, 0.5, 0.4669], ["Si", 0.8333, 0.8333, 0.4669], ["Si", 0.6667, 1.0, 0.4669], ["Si", 0.8333, 0.3333, 0.4669], ["Si", 0.0, 0.6667, 0.4669], ["Si", 0.0, 0.1667, 0.4669], ["C", 0.1667, 0.6667, 0.4537], ["C", 0.3333, 0.0, 0.4537], ["C", 0.1667, 0.1667, 0.4537], ["C", 0.3333, 0.5, 0.4537], ["C", 0.5, 0.8333, 0.4537], ["C", 0.5, 0.3333, 0.4537], ["C", 0.6667, 0.6667, 0.4537], ["C", 0.8333, 0.0, 0.4537], ["C", 0.6667, 0.1667, 0.4537], ["C", 0.8333, 0.5, 0.4537], ["C", 0.0, 0.8333, 0.4537], ["C", 0.0, 0.3333, 0.4537], ["Si", 0.1667, 0.6667, 0.4143], ["Si", 0.3333, 0.0, 0.4143], ["Si", 0.1667, 0.1667, 0.4143], ["Si", 0.3333, 0.5, 0.4143], ["Si", 0.5, 0.8333, 0.4143], ["Si", 0.5, 0.3333, 0.4143], ["Si", 0.6667, 0.6667, 0.4143], ["Si", 0.8333, 0.0, 0.4143], ["Si", 0.6667, 0.1667, 0.4143], ["Si", 0.8333, 0.5, 0.4143], ["Si", 0.0, 0.8333, 0.4143], ["Si", 0.0, 0.3333, 0.4143], ["C", 1.0, 0.5, 0.4013], ["C", 0.1667, 0.8333, 0.4013], ["C", 0.0, 0.0, 0.4013], ["C", 0.1667, 0.3333, 0.4013], ["C", 0.3333, 0.6667, 0.4013], ["C", 0.3333, 0.1667, 0.4013], ["C", 0.5, 0.5, 0.4013], ["C", 0.6667, 0.8333, 0.4013], ["C", 0.5, 1.0, 0.4013], ["C", 0.6667, 0.3333, 0.4013], ["C", 0.8333, 0.6667, 0.4013], ["C", 0.8333, 0.1667, 0.4013], ["Si", 1.0, 0.5, 0.3618], ["Si", 0.1667, 0.8333, 0.3618], ["Si", 0.0, 0.0, 0.3618], ["Si", 0.1667, 0.3333, 0.3618], ["Si", 0.3333, 0.6667, 0.3618], ["Si", 0.3333, 0.1667, 0.3618], ["Si", 0.5, 0.5, 0.3618], ["Si", 0.6667, 0.8333, 0.3618], ["Si", 0.5, 1.0, 0.3618], ["Si", 0.6667, 0.3333, 0.3618], ["Si", 0.8333, 0.6667, 0.3618], ["Si", 0.8333, 0.1667, 0.3618], ["C", 0.1667, 0.6667, 0.3486], ["C", 0.3333, 0.0, 0.3486], ["C", 0.1667, 0.1667, 0.3486], ["C", 0.3333, 0.5, 0.3486], ["C", 0.5, 0.8333, 0.3486], ["C", 0.5, 0.3333, 0.3486], ["C", 0.6667, 0.6667, 0.3486], ["C", 0.8333, 0.0, 0.3486], ["C", 0.6667, 0.1667, 0.3486], ["C", 0.8333, 0.5, 0.3486], ["C", 0.0, 0.8333, 0.3486], ["C", 0.0, 0.3333, 0.3486], ["H", 0.1667, 0.6667, 0.3263], ["H", 0.3333, 0.0, 0.3263], ["H", 0.1667, 0.1667, 0.3263], ["H", 0.3333, 0.5, 0.3263], ["H", 0.5, 0.8333, 0.3263], ["H", 0.5, 0.3333, 0.3263], ["H", 0.6667, 0.6667, 0.3263], ["H", 0.8333, 0.0, 0.3263], ["H", 0.6667, 0.1667, 0.3263], ["H", 0.8333, 0.5, 0.3263], ["H", 0.0, 0.8333, 0.3263], ["H", 0.0, 0.3333, 0.3263], ["Si", 0.0028, 0.4999, 0.0012], ["Si", 0.1692, 0.8323, 0.0021], ["Si", 0.999, 0.9982, 0.0001], ["Si", 0.1659, 0.3367, 0.9998], ["Si", 0.3304, 0.6711, 0.0], ["Si", 0.3314, 0.1621, 0.9973], ["Si", 0.5052, 0.4981, 0.9986], ["Si", 0.6606, 0.8356, 0.9995], ["Si", 0.5008, 0.9998, 0.0016], ["Si", 0.6643, 0.337, 0.9999], ["Si", 0.838, 0.6754, 0.9999], ["Si", 0.8316, 0.1693, 0.9994], ["C", 0.1651, 0.6653, 0.0147], ["C", 0.3346, 0.0006, 0.0134], ["C", 0.1662, 0.1681, 0.0113], ["C", 0.3372, 0.5034, 0.0108], ["C", 0.4976, 0.8326, 0.0144], ["C", 0.4963, 0.3307, 0.013], ["C", 0.6672, 0.67, 0.0119], ["C", 0.8317, 0.0011, 0.0119], ["C", 0.667, 0.1706, 0.0127], ["C", 0.835, 0.5042, 0.0119], ["C", 0.0035, 0.836, 0.0141], ["C", 0.9983, 0.3319, 0.0139], ["Si", 0.1664, 0.6663, 0.0532], ["Si", 0.3339, 0.0006, 0.0526], ["Si", 0.1668, 0.167, 0.0517], ["Si", 0.3346, 0.5008, 0.0517], ["Si", 0.4992, 0.8326, 0.053], ["Si", 0.4985, 0.3321, 0.0521], ["Si", 0.6664, 0.6673, 0.0519], ["Si", 0.833, 0.0004, 0.052], ["Si", 0.6668, 0.1677, 0.0524], ["Si", 0.8338, 0.501, 0.0521], ["Si", 0.0006, 0.8336, 0.0529], ["Si", 0.9992, 0.3324, 0.0528], ["C", 0.1667, 0.5, 0.0656], ["C", 0.3333, 0.8333, 0.0656], ["C", 0.1667, 1.0, 0.0656], ["C", 0.3333, 0.3333, 0.0656], ["C", 0.5, 0.6667, 0.0656], ["C", 0.5, 0.1667, 0.0656], ["C", 0.6667, 0.5, 0.0656], ["C", 0.8333, 0.8333, 0.0656], ["C", 0.6667, 1.0, 0.0656], ["C", 0.8333, 0.3333, 0.0656], ["C", 0.0, 0.6667, 0.0656], ["C", 0.0, 0.1667, 0.0656], ["Si", 0.1667, 0.5, 0.1051], ["Si", 0.3333, 0.8333, 0.1051], ["Si", 0.1667, 1.0, 0.1051], ["Si", 0.3333, 0.3333, 0.1051], ["Si", 0.5, 0.6667, 0.1051], ["Si", 0.5, 0.1667, 0.1051], ["Si", 0.6667, 0.5, 0.1051], ["Si", 0.8333, 0.8333, 0.1051], ["Si", 0.6667, 1.0, 0.1051], ["Si", 0.8333, 0.3333, 0.1051], ["Si", 0.0, 0.6667, 0.1051], ["Si", 0.0, 0.1667, 0.1051], ["C", 0.1667, 0.6667, 0.1183], ["C", 0.3333, 0.0, 0.1183], ["C", 0.1667, 0.1667, 0.1183], ["C", 0.3333, 0.5, 0.1183], ["C", 0.5, 0.8333, 0.1183], ["C", 0.5, 0.3333, 0.1183], ["C", 0.6667, 0.6667, 0.1183], ["C", 0.8333, 0.0, 0.1183], ["C", 0.6667, 0.1667, 0.1183], ["C", 0.8333, 0.5, 0.1183], ["C", 0.0, 0.8333, 0.1183], ["C", 0.0, 0.3333, 0.1183], ["Si", 0.1667, 0.6667, 0.1577], ["Si", 0.3333, 0.0, 0.1577], ["Si", 0.1667, 0.1667, 0.1577], ["Si", 0.3333, 0.5, 0.1577], ["Si", 0.5, 0.8333, 0.1577], ["Si", 0.5, 0.3333, 0.1577], ["Si", 0.6667, 0.6667, 0.1577], ["Si", 0.8333, 0.0, 0.1577], ["Si", 0.6667, 0.1667, 0.1577], ["Si", 0.8333, 0.5, 0.1577], ["Si", 0.0, 0.8333, 0.1577], ["Si", 0.0, 0.3333, 0.1577], ["C", 1.0, 0.5, 0.1707], ["C", 0.1667, 0.8333, 0.1707], ["C", 0.0, 0.0, 0.1707], ["C", 0.1667, 0.3333, 0.1707], ["C", 0.3333, 0.6667, 0.1707], ["C", 0.3333, 0.1667, 0.1707], ["C", 0.5, 0.5, 0.1707], ["C", 0.6667, 0.8333, 0.1707], ["C", 0.5, 1.0, 0.1707], ["C", 0.6667, 0.3333, 0.1707], ["C", 0.8333, 0.6667, 0.1707], ["C", 0.8333, 0.1667, 0.1707], ["Si", 1.0, 0.5, 0.2102], ["Si", 0.1667, 0.8333, 0.2102], ["Si", 0.0, 0.0, 0.2102], ["Si", 0.1667, 0.3333, 0.2102], ["Si", 0.3333, 0.6667, 0.2102], ["Si", 0.3333, 0.1667, 0.2102], ["Si", 0.5, 0.5, 0.2102], ["Si", 0.6667, 0.8333, 0.2102], ["Si", 0.5, 1.0, 0.2102], ["Si", 0.6667, 0.3333, 0.2102], ["Si", 0.8333, 0.6667, 0.2102], ["Si", 0.8333, 0.1667, 0.2102], ["C", 0.1667, 0.6667, 0.2234], ["C", 0.3333, 0.0, 0.2234], ["C", 0.1667, 0.1667, 0.2234], ["C", 0.3333, 0.5, 0.2234], ["C", 0.5, 0.8333, 0.2234], ["C", 0.5, 0.3333, 0.2234], ["C", 0.6667, 0.6667, 0.2234], ["C", 0.8333, 0.0, 0.2234], ["C", 0.6667, 0.1667, 0.2234], ["C", 0.8333, 0.5, 0.2234], ["C", 0.0, 0.8333, 0.2234], ["C", 0.0, 0.3333, 0.2234], ["H", 0.1667, 0.6667, 0.2457], ["H", 0.3333, 0.0, 0.2457], ["H", 0.1667, 0.1667, 0.2457], ["H", 0.3333, 0.5, 0.2457], ["H", 0.5, 0.8333, 0.2457], ["H", 0.5, 0.3333, 0.2457], ["H", 0.6667, 0.6667, 0.2457], ["H", 0.8333, 0.0, 0.2457], ["H", 0.6667, 0.1667, 0.2457], ["H", 0.8333, 0.5, 0.2457], ["H", 0.0, 0.8333, 0.2457], ["H", 0.0, 0.3333, 0.2457], ["O", 0.9999, 0.5042, 0.6089], ["O", 0.2408, 0.8681, 0.7297], ["O", 0.7476, 0.4753, 0.8692], ["O", 0.801, 0.0245, 0.6585], ["O", 0.2786, 0.1634, 0.893], ["B", 0.1737, 0.1141, 0.6564], ["O", 0.7309, 0.4069, 0.6896], ["O", 0.4913, 0.9668, 0.6061], ["O", 0.186, 0.4742, 0.658], ["O", 0.7354, 0.2036, 0.92], ["O", 0.3263, 0.2357, 0.8462], ["B", 0.7544, 0.3982, 0.8481], ["O", 0.3746, 0.1886, 0.6059], ["O", 0.4464, 0.6875, 0.864], ["B", 0.5965, 0.0845, 0.9186], ["O", 0.2349, 0.6911, 0.7605], ["B", 0.4296, 0.836, 0.62], ["B", 0.7243, 0.0217, 0.8183], ["B", 0.2499, 0.4517, 0.7981], ["O", 0.2653, 0.7966, 0.9256], ["B", 0.6118, 0.6517, 0.6182], ["O", 0.6882, 0.0468, 0.7141], ["O", 0.9733, 0.2673, 0.8743], ["O", 0.2168, 0.4716, 0.872], ["O", 0.8641, 0.2926, 0.7044], ["O", 0.6623, 0.3562, 0.9659], ["O", 0.1292, 0.4663, 0.7879], ["O", 0.1551, 0.8461, 0.6071], ["B", 0.2995, 0.8389, 0.7525], ["B", 0.6153, 0.3046, 0.7049], ["O", 0.049, 0.1193, 0.6599], ["O", 0.3365, 0.2018, 0.7971], ["Dy", 0.9772, 0.2729, 0.637], ["B", 0.544, 0.6449, 0.8713], ["O", 0.8305, 0.5225, 0.7648], ["Dy", 0.6089, 0.8018, 0.6709], ["B", 0.3041, 0.5175, 0.6712], ["O", 0.0846, 0.1263, 0.8623], ["O", 0.9669, 0.7065, 0.6576], ["B", 0.433, 0.2657, 0.6698], ["O", 0.9105, 0.4213, 0.6605], ["O", 0.5223, 0.52, 0.6048], ["O", 0.1471, 0.3171, 0.6072], ["B", 0.7553, 0.8971, 0.8579], ["Dy", 0.4601, 0.17, 0.7667], ["O", 0.8538, 0.7065, 0.9657], ["O", 0.4787, 0.2697, 0.6965], ["O", 0.8589, 0.4263, 0.8293], ["O", 0.1779, 0.8211, 0.9678], ["Dy", 0.8825, 0.3782, 0.7885], ["B", 0.6987, 0.4797, 0.7594], ["B", 0.2532, 0.7624, 0.9522], ["B", 0.7816, 0.0817, 0.7675], ["B", 0.9787, 0.8086, 0.6761], ["O", 0.0162, 0.5017, 0.8826], ["B", 0.2989, 0.6207, 0.8677], ["O", 0.8204, 0.1715, 0.965], ["O", 0.8397, 0.0141, 0.8737], ["O", 0.6387, 0.3272, 0.6057], ["B", 0.304, 0.2589, 0.8185], ["O", 0.2934, 0.2296, 0.6664], ["O", 0.3355, 0.7039, 0.6059], ["B", 0.0593, 0.3943, 0.9547], ["O", 0.3149, 0.6913, 0.9662], ["O", 0.6339, 0.2271, 0.7965], ["O", 0.4229, 0.5695, 0.6832], ["B", 0.2504, 0.5995, 0.7764], ["O", 0.6399, 0.8494, 0.9654], ["O", 0.4279, 0.8189, 0.6478], ["O", 0.6196, 0.2608, 0.8457], ["O", 0.0309, 0.9863, 0.606], ["B", 0.6157, 0.4382, 0.9513], ["B", 0.9707, 0.1406, 0.8704], ["B", 0.0921, 0.6495, 0.8757], ["O", 0.487, 0.1056, 0.9107], ["O", 0.0219, 0.4878, 0.9672], ["B", 0.9397, 0.8394, 0.9523], ["O", 0.2422, 0.3477, 0.8138], ["Dy", 0.526, 0.3168, 0.8881], ["O", 0.5254, 0.2973, 0.6472], ["O", 0.1924, 0.7219, 0.6884], ["O", 0.6312, 0.0585, 0.8298], ["B", 0.5801, 0.9246, 0.9529], ["O", 0.5343, 0.4904, 0.9648], ["O", 0.3238, 0.1411, 0.964], ["O", 0.6465, 0.6451, 0.6452], ["O", 0.4013, 0.9462, 0.7674], ["O", 0.822, 0.1702, 0.606], ["O", 0.6404, 0.8068, 0.7146], ["Dy", 0.8203, 0.6619, 0.8971], ["O", 0.0275, 0.7279, 0.8783], ["B", 0.115, 0.9407, 0.6188], ["O", 0.8882, 0.8688, 0.6726], ["B", 0.0701, 0.4132, 0.877], ["O", 0.725, 0.9498, 0.7562], ["B", 0.8432, 0.2319, 0.9383], ["O", 0.5655, 0.4169, 0.7546], ["O", 0.5903, 0.9529, 0.9252], ["B", 0.6825, 0.93, 0.7279], ["Dy", 0.2486, 0.9946, 0.9276], ["O", 0.6959, 0.7608, 0.8699], ["O", 0.1743, 0.9968, 0.6446], ["O", 0.5231, 0.5201, 0.8804], ["O", 0.0684, 0.8536, 0.6985], ["B", 0.1677, 0.8066, 0.7051], ["B", 0.8446, 0.3752, 0.6856], ["O", 0.3614, 0.58, 0.7867], ["B", 0.9085, 0.9998, 0.6637], ["O", 0.8126, 0.1078, 0.7959], ["B", 0.5042, 0.2662, 0.6186], ["O", 0.1506, 0.3527, 0.9659], ["O", 0.2331, 0.702, 0.8655], ["Dy", 0.7737, 0.5212, 0.6396], ["O", 0.6328, 0.2309, 0.7263], ["O", 0.6513, 0.4656, 0.9239], ["O", 0.6415, 0.7841, 0.6061], ["O", 0.9911, 0.9703, 0.9662], ["O", 0.9776, 0.8426, 0.9254], ["O", 0.8149, 0.2058, 0.7524], ["B", 0.6229, 0.18, 0.8234], ["O", 0.824, 0.6577, 0.6044], ["B", 0.7531, 0.1916, 0.7236], ["B", 0.2273, 0.1764, 0.8682], ["Dy", 0.1521, 0.6629, 0.6453], ["O", 0.9835, 0.3275, 0.9309], ["O", 0.5111, 0.9861, 0.9677], ["O", 0.7381, 0.9129, 0.8297]]}, "definitions": "The barrier for holes is the channel's valence edge less the insulator's, and that for electrons is the insulator's conduction edge less the channel's. By our own rule, the glass's valence edge passes over one filled level for every 20 anions, which in oxides usually puts it 0.2 to 0.7 eV under the highest, and with nitrogen can put it further. Its conduction edge passes over up to as many empty levels that are spread over fewer than ten atoms.", "run_times": ["r²SCAN and HSE06 on the channel's crystal in our DFT code (8 atoms): 8 s on 16 vCPUs (Intel Xeon).", "melt, quench and vibrations of the glass with PET-MAD, 6 runs (125 atoms): 2,394 to 2,657 s each on 4 vCPUs (AMD EPYC).", "r²SCAN relaxation of the glass in our DFT code, 6 runs (125 atoms): 428 to 557 s each on 16 vCPUs (AMD EPYC, Intel Xeon).", "levels of the glass in our DFT code, once with HSE06 and twice with dielectric-dependent PBE0, 6 runs (125 atoms): 253 to 632 s each on 16 vCPUs (AMD EPYC, Intel Xeon).", "melt and quench of the insulator on the channel with PET-MAD, 10 runs (295 atoms): 1,075 to 2,042 s each on 16 vCPUs (AMD EPYC, Intel Xeon).", "r²SCAN relaxation of the stack in our DFT code, 10 runs (391 atoms): 254 to 559 s each on 16 vCPUs (AMD EPYC, Intel Xeon)."]}